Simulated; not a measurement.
{"fragment": "Rh(acac)(CO)2", "formula": "RhC7H7O4", "covered_by": "Al*, 10 in the cell, or 5.6 a nm²", "abbreviations": {"acac": "acetylacetonate, C5H7O2"}, "face": "Rh(211)", "about": "Part of a network of reactions for the thermal atomic layer deposition of Rh on itself. The slab was cut from the crystal at rev-vdW-DF2's lattice (a = 3.811 Å), and is 8.4 Å thick, with its lowest 50% of atoms held. It has (111) terraces three atoms wide, between (100) steps. In rev-vdW-DF2's tests of this slab with Cl, CO and an adatom, a finer k-mesh than the energies' moved an energy of adsorption by up to 0.02 eV (1.3%), a wider cell (where the site was the same) by 0.006 eV (0.4%), and more held layers by 0.03 eV (1.7%), where the percentages are of those energies' mean size. The clean slab has no moment in rev-vdW-DF2, but r²SCAN+rVV10 has a magnetic state that is 2 meV an atom lower, which isn't used.", "method": "Plane-wave PAW DFT in our DFT code. rev-vdW-DF2 made the structures and vibrations, from starts that learned potentials proposed, and r²SCAN+rVV10, optB88-vdW and RPBE are single points on those structures. optB88-vdW is close kin to rev-vdW-DF2, so their agreement shows little. RPBE has no dispersion, so it binds large fragments too weakly, to the slab and to each other. A star marks what is adsorbed. Energies are electronic, with no zero-point energy unless they say so. PET-MAD ran with D3 dispersion. The slab is Rh120, with its lowest 60 atoms held, in a cell of 1.78 nm² by 27.5 Å, with a dipole correction. Its k-mesh is 2×2 shifted for structures and 2×2 shifted for energies, which are extrapolated from a Gaussian smearing of 0.2 eV. Each energy had a search for lower electronic states. rev-vdW-DF2's also tested for a magnet, and the other methods have spin only where it found one. In a bond or a structure the slab's atoms are marked (s) and the layer's (l), and z is from the slab's highest atom under the layer alone. Atoms count as bonded within 1.22 times the sum of their covalent radii plus 0.1 Å, and hollows of different stacking aren't told apart. Wavenumbers are with the slab held still, so by the reduced mass the stretch of a bond to one of its atoms is too low, by up to about half where that atom is much the lighter. The layer is held still too, so the stretch of a heavy atom's bond to one of its light atoms can be several times too low. The layer serves as the surface. Its atoms stay near their places in the lowest arrangement found in which all touch the slab, and none of the slab's moves by over about 1.8 Å. Each energy is taken against that layer alone. Whatever the equation names is added to the whole layer. Whether such a layer would form, or last at a process's temperature, isn't tested here.", "the_layer_alone_in_rev-vdW-DF2": {"copies_by_their_bonds": {"Al to 5 Rh": 10}, "contacts_of_bonding_length_between_copies": {"Al–Al": 10}}, "known_errors": ["Against 9 binding energies of H, O and small molecules on Ru, Rh and Ir, derived from measurements, the mean absolute error was 0.33 eV (29% of the mean size) in rev-vdW-DF2, 0.49 (43%) in r²SCAN+rVV10, 0.33 (29%) in optB88-vdW and 0.29 (25%) in RPBE. In rev-vdW-DF2, all of them were too strong. RPBE's error is mostly that of NH₃ and two alkanes, which it binds too weakly or not at all. In rev-vdW-DF2, 7 differences between them of over 0.2 eV (0.61 on average) were 25% off, and 100% had the right sign. So rev-vdW-DF2 missed our pass mark (0.2 eV and 25%, with differences under 50% off and 85% right in sign). Trends between faces are barely tested. No measured case had a halogen, a precursor or a large ligand, or was on Mo or a compound.", "In all 26 whole reactions that were checked against tabulated enthalpies (of metal halides, carbonyls and RuO₄), all four methods put the way from the gaseous precursor to the film too far uphill, by a mean 1.6 to 1.9 eV a molecule (47% to 57% of the mean size). Their spread doesn't show this error, and how it's shared among the steps is unknown.", "That check is of clean faces. Among spectators only two values were checked, water's binding among O on Ru and CO's barrier to burning among O on Rh (with 0.44 of a layer, against the measured 0.5), and the mean absolute error was 0.18 eV (20% of the mean size) in rev-vdW-DF2, 0.33 (37%) in r²SCAN+rVV10, 0.18 (21%) in optB88-vdW and 0.27 (30%) in RPBE. These are too few for a pass.", "A lower arrangement may exist. A fragment that is no step's reactant has seldom had such a start.", "Of 161 random states and tops on covered faces, a search twice as long from another seed found one lower by over 0.1 eV for 29 (18%), by 1.12 eV at most, and only a higher one for 25. It found one for 1 of the 2 that had none.", "In 14 random cases with no spin in the narrower cells, VASP's r²SCAN+rVV10 gave the saddles' heights over their two ends within 0.008 eV of this program's on average (1.0% of their mean size), and 0.04 eV at worst."], "search": "The learned potential PET-MAD relaxed 112 starts, and then 96 changes to the lowest. The starts brought the free molecule down onto the layer, and as that could bond its centre to the surface, 72 more were docked. Another learned potential relaxed the lowest again, with more starts. DFT relaxed 2 of the proposed structures.", "reaction": "Rh(acac)(CO)2(g) → Rh(acac)(CO)2*", "its_energy_eV": {"covered": {"rev-vdW-DF2": -5.52, "r²SCAN+rVV10": -6.14, "optB88-vdW": -5.54, "RPBE": -2.96, "range": "3.18 eV, 63% of their mean size (0.62 eV without RPBE)", "signs": "agree"}}, "in_rev-vdW-DF2": {"bonded": "Rh to 3 Rh; O to 2 Al (×2); C to 1 Rh (×2)", "bonds_to_the_slab_Å": {"Rh1–Rh(s)": [2.7, 2.7, 2.7], "O7–Al(l)": [1.9, 1.91], "O15–Al(l)": [1.9, 1.91], "C16–Rh(s)": [1.95], "C18–Rh(s)": [1.95]}, "own_bonds_Å": {"Rh1–C6": 2.26, "C2–C6": 1.5, "C6–O7": 1.4, "Rh1–C8": 2.17, "C6–C8": 1.42, "Rh1–C10": 2.26, "C8–C10": 1.42, "C10–C11": 1.5, "C10–O15": 1.4, "Rh1–C16": 2.07, "C16–O17": 1.18, "Rh1–C18": 2.06, "C18–O19": 1.18}, "bader_charge_e": -2.08, "bader_charges_e": {"Rh1": 0.29, "C2": 0.03, "C6": 0.42, "O7": -1.42, "C8": -0.06, "C10": 0.42, "C11": 0.03, "O15": -1.42, "C16": 0.81, "O17": -1.12, "C18": 0.81, "O19": -1.12}, "work_function_eV": {"the_layer_alone": 4.77, "with_it": 4.45}, "wavenumbers_cm-1": "51 75 93 95 122 145 160 191 197 212 220 222 248 259 261 266 325 354 373 382 402 407 421 448 459 467 470 531 567 651 812 824 844 965 1003 1014 1021 1076 1189 1229 1319 1361 1364 1414 1420 1430 1440 1493 1782 1798 2927 2927 2981 2981 3057 3058 3080", "structure_Å": "Rh1 0.00 0.00 1.87; C2 -1.75 2.24 3.60; H3 -2.73 2.41 4.09; H4 -0.96 2.28 4.36; H5 -1.58 3.05 2.88; C6 -1.78 0.91 2.92; O7 -2.80 0.82 1.96; C8 -1.33 -0.28 3.56; H9 -0.80 -0.17 4.51; C10 -1.28 -1.54 2.92; C11 -0.73 -2.75 3.60; H12 -1.56 -3.30 4.08; H13 0.02 -2.48 4.36; H14 -0.25 -3.42 2.87; O15 -2.25 -1.86 1.96; C16 1.02 1.77 2.17; O17 1.27 2.33 3.19; C18 1.63 -1.23 2.17; O19 2.08 -1.64 3.19; Rh(s) -0.58 -0.12 -0.77; Rh(s) 1.35 1.69 0.26; Rh(s) 1.90 -1.03 0.25; Al(l) -2.99 -0.61 0.73; Al(l) -3.40 2.03 0.62; Al(l) -2.34 -3.21 0.62"}, "notes": ["So that value says nothing of the layer's effect, and isn't given."], "doubts": ["Some of these results are doubtful; see the notes after them."], "notes_on_the_results": {"doubts": ["On PET-MAD 21 of 112 starts of Rh(acac)(CO)2* broke up, so it may split as it lands. Its state is only the lowest that stayed whole."]}, "run_times": ["a search for a fragment's layers with the learned potential PET-MAD (160 atoms): 5,094 s on 16 vCPUs (Intel Xeon).", "anneals by molecular dynamics, and relaxations with a learned potential, and not DFT (130 atoms): 38 s on one shared H100.", "relaxations with a learned potential, and not DFT, 2 runs (130 to 149 atoms): 1 to 66 s each on one shared H100.", "rev-vdW-DF2 relaxation of a slab in our DFT code, 5 runs (130 to 149 atoms): 169 to 754 s each on 16 vCPUs (AMD EPYC, Intel Xeon).", "rev-vdW-DF2 single point on a slab in our DFT code, with a search for lower electronic states, 4 runs (130 to 149 atoms): 129 to 1,465 s each on 16 vCPUs (Intel Xeon).", "a search for a fragment's poses with the learned potential PET-MAD (149 atoms): 3,879 s on 16 vCPUs (AMD EPYC).", "r²SCAN+rVV10 single point on a slab in our DFT code, with a search for lower electronic states, 2 runs (130 to 149 atoms): 261 to 889 s each on 16 vCPUs (AMD EPYC, Intel Xeon).", "optB88-vdW single point on a slab in our DFT code, with a search for lower electronic states, 2 runs (130 to 149 atoms): 113 to 231 s each on 16 vCPUs (AMD EPYC, Intel Xeon).", "RPBE single point on a slab in our DFT code, with a search for lower electronic states, 2 runs (130 to 149 atoms): 92 to 273 s each on 16 vCPUs (AMD EPYC, Intel Xeon).", "rev-vdW-DF2 force constants of an adsorbate by finite differences in our DFT code, 4 runs (149 atoms): 1,801 to 4,266 s each on 16 vCPUs (AMD EPYC, Intel Xeon)."]}